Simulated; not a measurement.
{"formula": "KFe2(PO4)2", "space_group": "P2_1/c", "property": "altermagnetism and spin splitting", "method": {"name": "r²SCAN+U (U = 2.5 eV on Fe)", "program": "dft", "known_error": "Its classing of a given order agreed with a second analysis for all 137 antiferromagnets in our tests, and r²SCAN overstated the largest splitting by 40% in the one metal that we set against photoemission (Yang et al., arXiv:2405.12575)."}, "notes": ["The remaining notes are on the crystal's structure and ground state.", "In our tests on oxides, the gap in r²SCAN with a U missed measured ones by 0.5 eV on average, and was about as often too wide as too narrow.", "r²SCAN+U can choose the wrong magnetic order, or give one to a crystal that really has none."], "values": {"is_altermagnet": true, "largest_spin_moment_within_a_sphere_μB": 4.05, "wave_type": "d", "mean_splitting_in_the_top_1_eV_of_filled_states_eV": 0.002, "mean_splitting_in_the_bottom_1_eV_of_empty_states_eV": 0.002, "largest_splitting_in_those_filled_states_eV": 0.028, "is_clearly_below_other_sorts_of_order": true, "best_other_order_less_best_altermagnet_meV_per_magnetic_atom": 3.0}, "structure": {"cell": {"a": 7.836, "b": 10.127, "c": 9.156, "beta": 115.32}, "sites": [["K", "4e", 0.1414, 0.1419, 0.0753], ["Fe", "4e", 0.2304, 0.6217, 0.2424], ["Fe", "4e", 0.4304, 0.1196, 0.5523], ["P", "4e", 0.1154, 0.5946, 0.8497], ["P", "4e", 0.4878, 0.161, 0.8642], ["O", "4e", 0.0305, 0.507, 0.2553], ["O", "4e", 0.0914, 0.7179, 0.7464], ["O", "4e", 0.0951, 0.6284, 0.0042], ["O", "4e", 0.3142, 0.5341, 0.8935], ["O", "4e", 0.347, 0.6108, 0.4856], ["O", "4e", 0.3389, 0.2318, 0.9024], ["O", "4e", 0.3899, 0.045, 0.7433], ["O", "4e", 0.4491, 0.745, 0.2385]], "relaxed_in": "r²SCAN+U (U = 2.5 eV on Fe)", "starting_structure": "a calculated one from the Materials Project"}, "ground_state": {"method": "r²SCAN+U", "program": "dft", "energy_above_hull_meV_per_atom": 0, "magnetic_order": "antiferromagnetic"}, "notes_on_the_results": {"notes": ["In the calculated order, spins are parallel out to 3.63 Å, and opposed in all of the Fe1–Fe2 pairs at 3.71 Å and in all at 4.53 Å. An element's sites are numbered as they come in the structure. The real crystal's pattern can be another.", "It is an altermagnet, of d-wave type. No translation or inversion takes one spin's atoms to the other's, but a twofold screw rotation does. So the two spins' bands are split, with a sign that changes across two surfaces through Γ. Of the orders that were searched, the best that isn't an altermagnet lies 3 meV per Fe higher. That compares the best order of each sort on the structure and k-points of the search's rougher runs, and so leaves out what each gains by relaxing. An order that alternates from cell to cell is no altermagnet. For each of the 7 distinct ways to double the cell, the one that is most like this order was also run, with no atom moved from this order's own relaxed structure. The lowest of those, which alternates across the (001) planes, lies 3.5 meV per Fe higher. The energy that is given for the best other order counts the lowest of the doubled cells too.", "The splittings leave out spin–orbit coupling, and are between each band and the same band of the other spin at its k-point. A mean splitting is over a mesh of 251 k-points that is skewed to keep off the planes where symmetry allows no splitting. The largest splitting found in the top 1 eV of the filled states is 0.028 eV, between −1.03 and −1.00 eV from the valence top, at a point near k = (0.3, 0.17, 0.2). Bands are paired in order of energy, which understates a splitting where they cross. Here k is in the reciprocal axes of the conventional cell."]}, "run_times": {"this_property": ["r²SCAN+U single point with band energies (52 atoms, 72 k-points, bands at 125 k-points, spin-polarised): 2.9 min on 16 vCPUs (AMD EPYC).", "r²SCAN+U single point, 8 runs (spin-polarised): from 48 s (52 atoms, 48 k-points) to 5.1 min (104 atoms, 24 k-points) on 16 vCPUs (AMD EPYC), summing to 25 min.", "Together these used 7.4 vCPU-hours."]}}